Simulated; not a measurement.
{"formula": "LiCaAs", "space_group": "Pnma", "property": "orbital make-up of the electronic states", "method": {"name": "r²SCAN, with Löwdin's projections of the states", "program": "our DFT code", "known_error": "In our tests on 61 crystals, our DFT code and VASP agreed within 0.05 eV on a centre and 1 point on a share nine times in ten, but another choice of orbitals often changes a share by 10 to 60% of itself, and typically moves a centre by 0.1 eV, or by 0.3 for an early metal's d and 0.7 for a metal's p."}, "notes": ["Our DFT code projects the states on free atoms' orbitals, made orthogonal by Löwdin's method, and our own script averages over energy, so counts and shares are approximate.", "A shell's centre is the mean energy of the middle 80% of its filled states, over all its element's atoms, and its marks are the means around their 10% and 90% points. Its count includes its share of the bonds, so a formally empty shell has one too.", "Energies are from the valence-band top, and states are counted down to −17 eV. A shell may have gaps between its marks, so its centre is a mean and needn't be a level. Weight in a distant band can pull a mark far out, and the centre too.", "The shares of the highest filled and the lowest empty state are means over any states that are degenerate with them. Those within 0.3 eV can differ, since a flatter band nearby can outweigh that state.", "The rest of the states lies in shells that aren't named, such as most elements' outer s, or in no orbital, as between the atoms. Most metals' empty p shells aren't projected on, so their neighbours' counts and shares take in part of that weight.", "The empty d shell of Ca is projected on for the shares, and not for the counts.", "The d shell of Ca is wide enough to take in part of the neighbours' states, so its weight in the filled states can be too high.", "The remaining notes are on the crystal's structure and ground state.", "The gap in r²SCAN is typically 20 to 30% too narrow, by our tests."], "values": {"filled_shells": {"As 4s": {"electrons_per_atom": 1.7, "centre_eV": -9.87, "lower_mark_eV": -10.2, "upper_mark_eV": -9.1}, "As 4p": {"electrons_per_atom": 5.0, "centre_eV": -1.78, "lower_mark_eV": -3.0, "upper_mark_eV": -0.9}}, "shares_within_0.3_eV_of_the_valence_band_top_percent": {"As 4p": 87, "Ca 3d": 11, "the rest": 2}, "shares_within_0.3_eV_of_the_conduction_band_bottom_percent": {"Ca 3d": 77, "As 4p": 2, "As 4s": 1, "the rest": 21}, "shares_of_the_highest_filled_state_percent": {"As 4p": 91, "Ca 3d": 7, "As 4s": 1, "the rest": 2}, "shares_of_the_lowest_empty_state_percent": {"Ca 3d": 79, "As 4s": 1, "the rest": 20}}, "structure": {"cell": {"a": 7.225, "b": 4.301, "c": 7.905}, "sites": [["Li", "4c", 0.1468, 0.25, 0.0679], ["Ca", "4c", 0.0153, 0.25, 0.6968], ["As", "4c", 0.268, 0.25, 0.3966]], "relaxed_in": "r²SCAN", "starting_structure": "a calculated one from the Materials Project"}, "ground_state": {"method": "r²SCAN", "program": "our DFT code", "energy_above_hull_meV_per_atom": 0, "magnetic_order": "none"}, "run_times": {"this_property": ["Our DFT code, r²SCAN single point with density of states, 2 runs (12 atoms, 96 k-points, 728-point k-mesh for the density of states): 16 to 20 s each on 16 vCPUs (AMD EPYC).", "Of these, the runs added for the analysis of the shells (methods run: r²SCAN) used 4.3 vCPU-minutes.", "Of these, the runs added for the analysis of the band edges (methods run: r²SCAN) used 5.3 vCPU-minutes.", "A calculation may also rest on runs that weren't added for it."]}}